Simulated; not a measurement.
{"what": "Modifying a surface, as before an etch: added HF, on a rearranged form of amorphous HfO₂ with F", "coverage": "2 HF molecules in the cell, which is 1.7 per nm²", "series": "The coverage changes, through 1, 2, 4, 6 and 8 in the cell.", "method": "Plane-wave PAW DFT in our DFT code, with a smooth cutoff centred on 570 eV, a Γ-centred 2×2 mesh, a dipole correction, and Gaussian smearing of 0.02 eV, extrapolated to zero. Slabs and gases were relaxed in r²SCAN+rVV10. RPBE, rev-vdW-DF2 and HSE06 are single points on the r²SCAN+rVV10 structures and lattice, and of those only rev-vdW-DF2 has dispersion. The cell keeps the untreated lattice, so a modified layer can be strained. Energies have no zero-point, thermal or spin–orbit terms, and none is a barrier. Each slab's energy had a search for lower electronic states, spin-polarised ones included (a lighter one in HSE06). Each gas is the lowest of a few shapes, in each functional's own lowest spin, which needn't be the measured ground state.", "starting_surface": "Hf₂₈F₈H₆O₅₅, over 119.5 Å². The slab was cut from a glass that the learned potential PET-MAD-S 1.6 quenched from the melt, and that r²SCAN+rVV10 relaxed to zero stress. Its lower part is held, and carries three split water molecules. That potential placed the water, and annealed the slab, and r²SCAN+rVV10 then chose among several forms. The top's F atoms took the places of the hydroxyls from four split water molecules. This is one patch of 1.2 nm² of one glass, whose sites differ from each other and from other patches'. All that, and any count in its name, describes the surface as it was first made. A further search with nothing added, on learned potentials and then in DFT, found a rearranged form, which is the start here. Its energy against the first, in eV a cell, is -0.29 in r²SCAN+rVV10, -0.28 in RPBE and -0.23 in rev-vdW-DF2. Back bonds broken: 5 Hf–F and 4 Hf–O. New ones: 3 Hf–O and 4 Hf–F. A real surface needn't have this form.", "search": "Basin hopping with short anneals, on the learned potentials PET-MAD-XS and PET-MAD-S (1.6), which have no spin, tried 4,040 structures, with the added atoms on the surface, in its bonds and beneath it. From the lowest, 200 more were tried on another learned potential. The lowest from a search that began on the surface as it was first made was a start and a candidate too. The lowest structures at a neighbouring coverage (after a further search) were also tried here, first on a learned potential. The surface's own atoms could move, but none was added or lost. A structure didn't count if a molecule had come off (but for a hydride that hydrogen bonds hold), if two like added atoms had bonded, if one lay among the held atoms, or if it stood over 6 Å above the starting top. DFT calculated 21 of them and relaxed 18, with PET-MAD-S choosing the optimiser's steps. The lowest in this cell needn't be the real surface's form, nor one that it can reach.", "known_errors": "This surface's values haven't been checked against measurements. On elemental metals, r²SCAN+rVV10 overbound 14 measured adatoms by a mean 12% of their bonds (0.41 eV), and RPBE erred by 5%. Against nine measured enthalpies of reactions among main-group gases, the bare electronic energies were off by a mean 2% (0.16 eV) in r²SCAN+rVV10, 8% in RPBE, 5% in rev-vdW-DF2 and 2% in HSE06. Against four of tungsten's fluorides, which also lack spin–orbit coupling, r²SCAN+rVV10 overbound by a mean 7% (0.9 eV). Removal energies haven't been checked against measurements, and aren't etch rates. They can jump by several eV between coverages, with how well the hole heals. Of about 1,600 whose remaining atoms another calculation also reached, a fifth were over 10% lower with the rest in its lowest known form. RPBE's removal energies can be far below the others'. In one test each on Si, TiN and HfO₂, relaxing the slabs in RPBE at its own volume raised them by 1, 5 and 19% (up to 0.65 eV), which closed under a fifth of that difference. A second search, twice as hard and from another seed, ended over 0.05 eV a cell above or below the first in 3 of 78 plain overlayers, and in 33 of 76 rebuilt layers. Those 33 differed by a median 3% of the mean reaction energy (0.04 eV), and four by over 10%. On the same structures and one k-point, VASP differed from our DFT code by a mean 0.7% in both 173 reaction energies (0.01 eV) and 100 removal energies (0.03 eV). Lower structures can still have been missed. A rebuilt layer's shift of levels depends on the structure that its search ended in, which all the methods share. In 76 such layers a second search moved it by a mean 22% (0.24 eV) in r²SCAN+rVV10, and by up to 2 eV, with a change of sign. It moved 78 plain overlayers' shifts by a mean 4%, and seven of those by 0.05 to 0.5 eV.", "lowest_structure_in_r²SCAN+rVV10": "Back bonds broken in the cell: 9 (4 of them to the starting surface's bridging OH, NHₓ or F). Added atoms that lie beneath a neighbour, other than H on N, O or a halogen: 1. Still whole: 0 of the 2 HF. New bonds among the surface's own atoms: 4 Hf–F and 4 Hf–O. These changes count from the rearranged start. Of the back bonds of the surface as it was first made it breaks fewer (2), so some may only undo that rearrangement. Formed, and still on the surface: 1 H₂O (1 bonded to an atom of the surface).", "reaction_energies_eV (negative is downhill)": [{"reaction": "HF(g) → HF(surface, split or whole)", "mean_from_the_starting_surface": {"r²SCAN+rVV10": -1.41, "RPBE": -0.79, "rev-vdW-DF2": -1.21, "HSE06": -1.06}, "methods_on_its_sign": "they agree", "mean_from_1_to_2_in_the_cell": {"r²SCAN+rVV10": -1.39, "RPBE": -1.26, "rev-vdW-DF2": -1.33, "HSE06": -1.2}}], "taking_off_an_atom": {"about": "The energy to take one atom of the surface into the gas, alone or with ligands from within 5 Å. PET-MAD-S ranked up to 12 unlike atoms that have enough within that reach, mostly with only their own and the nearest others, and DFT relaxed what the easiest of those left behind. That had no further search, so each value is an upper bound on its reaction's energy in this cell. A lone atom was taken from a modified site. Bonds and moves are net changes, since a like atom can drop into the hole. Only these products were tried.", "from_this_surface": [{"leaves_as": "HfF₄(g)", "its_unpaired_electrons_in_r²SCAN+rVV10": 0, "energy_eV": {"r²SCAN+rVV10": 4.25, "RPBE": 1.56, "rev-vdW-DF2": 3.36, "HSE06": 3.03}, "methods_on_the_sign": "they agree", "bonds_cut": {"Hf–F": 5, "Hf–O": 3}, "net_bonds_gained_by_the_rest": {"Hf–O": 2}, "its_ligands": "It had 4 of its 4 ligands already.", "atoms_tried": 8, "largest_move_of_the_rest_Å": 4.01}, {"leaves_as": "H₂O(g)", "its_unpaired_electrons_in_r²SCAN+rVV10": 0, "energy_eV": {"r²SCAN+rVV10": 1.43, "RPBE": 0.69, "rev-vdW-DF2": 1.23, "HSE06": 1.11}, "methods_on_the_sign": "they agree", "bonds_cut": {"Hf–O": 1}, "its_ligands": "It had 2 of its 2 ligands already.", "atoms_tried": 1, "largest_move_of_the_rest_Å": 0.43, "with_the_rest_in_its_lowest_known_form": {"about": "Another calculation reached a lower structure of the remaining atoms, as the surface with O replaced by 2 F (1 in the cell). Getting there from this one may take several hops, which weren't calculated.", "energy_eV": {"r²SCAN+rVV10": 1.18, "RPBE": 0.91, "rev-vdW-DF2": 1.13, "HSE06": 0.94}}}]}, "the_modified_layer": {"about": "All in r²SCAN+rVV10, as means over each group. For the surface's own atoms, two numbers are the values before and after the modification. Bonds are judged by distance. A back bond joins two of the starting surface's atoms, other than H and terminal groups, and counts as broken once it's 25% longer or another atom has gone into it. ICOHP (more negative for a stronger covalent bond, and not a bond energy) and the bond order ICOBI come from our DFT code's own, still provisional projection, and compare only between bonds of the same elements. Bader's charges are left out where their basins are in doubt. Löwdin's depend on the projection, and show only trends. The starting surface already has atoms like the added ones, so which count as added, here and in the structure, goes only by matching their places, and differs from the net change. That also counts any contact that has only slipped across our limit for a bond, with hardly a move.", "added_atoms": [{"atoms": "1 F, bonded to 2 Hf, with at least one of those over 0.6 Å above it", "height_over_those_Å": -0.25, "Bader_charge_e": -0.76, "Löwdin_charge_e": -0.45, "F–Hf": {"length_Å": 2.114, "range_Å": [2.08, 2.15], "ICOHP_eV": -4.03, "ICOBI": 0.41}}, {"atoms": "1 F, bonded to 1 Hf", "height_over_those_Å": 1.79, "Bader_charge_e": -0.76, "Löwdin_charge_e": -0.5, "F–Hf": {"length_Å": 1.997, "ICOHP_eV": -5.76, "ICOBI": 0.63}}, {"atoms": "2 H, bonded to 1 O", "height_over_those_Å": 0.14, "Bader_charge_e": 0.65, "Löwdin_charge_e": 0.44, "H–O": {"length_Å": 0.978, "ICOHP_eV": -8.99, "ICOBI": 0.74}}], "net_change_in_the_count_of_F_atoms, by_their_bonds_to_atoms_other_than_H": {"F with 2": 1, "F with 3": 1}, "lowest_and_highest_added_atom_over_the_starting_top_Å": [-3.21, -0.51], "mean_distance_to_the_nearest_like_added_atom_Å": {"F": 5.34, "H": 1.57}, "the_surface's_atoms": [{"atoms": "3 Hf, bonded to 1 F of the added atoms", "rise_Å": 0.04, "Bader_charge_e": [2.72, 2.77], "change_of_Löwdin_charge_e": 0.04, "back_bonds_an_atom": {"before": 5.3, "kept": 3.7, "broken": 1.7, "new": {"F": 0.7, "O": 0.3}}, "kept_back_bonds": {"to": "F, O", "length_Å": [2.062, 2.073], "ICOHP_eV": [-5.05, -5.08], "ICOBI": [0.606, 0.618]}}, {"atoms": "1 lifted O, bonded to 2 H of the added atoms", "rise_Å": 3.05, "Bader_charge_e": [-1.34, -1.22], "change_of_Löwdin_charge_e": 0.07, "back_bonds_an_atom": {"before": 3.0, "kept": 1.0, "broken": 2.0}, "kept_back_bonds": {"to": "Hf", "length_Å": [1.982, 2.243], "ICOHP_eV": [-6.34, -3.52], "ICOBI": [0.758, 0.4]}}], "broken_back_bonds_in_the_cell": 9}, "levels_eV": {"about": "The edges are the highest filled and lowest empty levels on the mesh, from the vacuum over the top face. The whole slab's are often states of its untreated back, so the upper half's take only levels with a third or more of their weight above about the starting slab's middle, and can jump by 1 eV or more as a level crosses that share. They are a thin slab's, which may be surface states, and aren't the bulk's ionisation energy or electron affinity.", "edges": {"r²SCAN+rVV10": {"before": {"whole_slab": [-7.67, -3.36], "upper_half": [-7.68, -3.21]}, "after": {"whole_slab": [-7.06, -2.71], "upper_half": [-7.06, -2.71]}}, "HSE06": {"before": {"whole_slab": [-8.42, -2.99], "upper_half": [-9.11, -2.83]}, "after": {"whole_slab": [-7.77, -2.31], "upper_half": [-7.77, -2.31]}}}, "rise_of_the_vacuum_level_over_the_held_atoms'_potential": {"r²SCAN+rVV10": -0.74, "RPBE": -0.71, "rev-vdW-DF2": -0.71, "HSE06": -0.77}}, "other_structures": {"others_that_r²SCAN+rVV10_relaxed_to_within_0.01_to_0.2_eV_a_cell": 7, "some_with_other_sites_or_bonds (which needn't be the next lowest)": [{"r²SCAN+rVV10_energy_above_this_one_eV_a_cell": 0.05, "added_atoms": "2 H bonded to 1 O; 1 F bonded to 1 Hf; 1 F bonded to 2 Hf. Broken bonds of the surface's own: 0."}]}, "structure": {"about": "Relaxed in r²SCAN+rVV10, in Cartesian Å, and without its 55 deepest atoms.", "cell": [[11.045, 0.0, 0.0], [-0.301, 10.819, 0.0], [0.0, 0.0, 32.0]], "added": ["H 5.64 2.40 14.45", "H 6.55 1.26 13.87", "F 8.06 1.00 13.14", "F 5.51 7.17 11.75"], "others": ["F 4.27 5.23 14.58", "O 5.61 1.54 14.02", "F 3.17 7.07 13.06", "F 6.79 5.61 12.92", "F 2.87 2.58 12.91", "Hf 4.65 5.56 12.74", "F 2.97 10.78 12.63", "F 5.20 3.63 12.61", "F 5.74 10.65 12.26", "Hf 4.54 1.53 12.05", "O 0.96 8.60 11.85", "O 0.87 5.01 11.84", "O 9.51 6.81 11.63", "Hf 1.92 6.85 11.40", "Hf 7.91 0.13 11.35", "O 9.61 10.48 11.35", "O 3.33 5.23 11.33", "Hf 7.52 6.61 11.25", "Hf 1.92 3.27 11.12", "F 6.37 1.98 11.05", "O 1.51 1.19 11.02", "O 7.90 8.68 10.96", "Hf 10.16 8.59 10.76", "O 8.33 4.73 10.75", "Hf 2.21 10.10 10.72", "Hf 10.32 5.12 10.60", "O 3.80 2.75 10.59", "O 4.33 0.26 10.49", "O 8.73 1.72 10.35", "O -0.07 3.14 10.24", "O 2.98 8.10 10.23", "Hf 10.71 1.06 9.99", "O 0.42 6.84 9.93", "O 0.42 9.89 9.71", "O 5.82 4.34 9.66", "O 6.66 10.47 9.59", "Hf 7.47 3.21 9.54", "O 6.88 6.85 9.39", "O 2.05 4.07 9.19", "Hf 4.05 3.93 8.85", "O 9.40 8.12 8.82", "Hf 7.37 8.75 8.76"]}, "run_times": ["r²SCAN+rVV10 relaxation of the starting surface in our DFT code, with other functionals' single points, 2 runs (97 atoms): 1,041 to 1,317 s each on 16 vCPUs (AMD EPYC, Intel Xeon 6975P-C).", "r²SCAN+rVV10 relaxations of a gas in our DFT code, with other functionals' single points, 3 runs (2 to 5 atoms): 202 to 1,851 s each on 8 vCPUs (AMD EPYC).", "relaxations with the treatment undone, on the learned potential PET-MAD-S (1.6): 47 s on 16 vCPUs (AMD EPYC).", "HSE06 single points in our DFT code, from r²SCAN+rVV10's states, 2 runs (97 to 98 atoms): 3,097 to 3,167 s each on 32 vCPUs (AMD EPYC, Intel Xeon).", "basin hopping on the learned potentials PET-MAD-XS and PET-MAD-S (1.6), 3 runs (101 atoms): 790 to 1,481 s each on 16 vCPUs (AMD EPYC, Intel Xeon).", "random changes to structures, with no calculation: 11 s on 4 vCPUs (AMD EPYC).", "relaxations with a learned potential, and not DFT, 2 runs (101 atoms): 2 to 28 s each on one shared H100.", "r²SCAN+rVV10 relaxations of a coverage's candidates in our DFT code, with other functionals' single points (101 atoms): 5,382 s on 16 vCPUs (Intel Xeon).", "r²SCAN+rVV10 relaxations of the surfaces that products leave behind, in our DFT code, with other functionals' single points (98 atoms): 2,023 s on 16 vCPUs (AMD EPYC)."]}